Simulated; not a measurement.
{"material": "amorphous SiO₂/largely crystalline HfO₂ with an oxide layer of 75% Li and 25% Ga", "family": "dipole layers between amorphous silica and largely crystalline hafnia", "design": {"dopant": "Li", "codopant": "Ga", "share": 25}, "added_cations_1e14_per_cm2": {"Ga": 1.81, "Li": 5.44}, "method": "Learned potentials made this structure. NEP89 quenched the two films, and PET-MAD relaxed them, and then, with every mass set to 25 u, melted the middle of the stack at 5000 K, held it at 3200 K for 4.5 ps, cooled it to 1400 K in 9 ps and then to 100 K, and relaxed it. r²SCAN at 500 eV (PAW, Γ point, dipole correction) then relaxed it for up to 12 steps, towards 0.12 eV/Å. Atoms tagged 0 stayed where the potentials put them, and those tagged 2 moved as one body. The undoped stacks' and crystalline oxides' values were calculated beforehand in the DFT code, with the same PAW files. A threshold shift is the vacuum step of a blank, which is the same stack with a layer of HfO₂, less this stack's.", "check_against_measurements": "This method missed its check: for six elements, differences between mean shifts were 0.32 V off, where 0.25 was allowed and predicting no change gives 0.44. That supports a large change's direction, and not its size. The other quantities are unchecked. No measured shift was compared for Ga. No measured shift was compared for Li.", "limits": "There is no silicon channel, gate metal or fixed charge, and the layer was put at the interface by hand. The potentials have no explicit long-range electrostatics. PET-MAD's energies favour large dipoles more than r²SCAN's do, so it probably exaggerates differences between layers. The slab's free faces can set its gap. The melt's height is fixed by an assumed volume for each oxide, which the added thickness mostly repeats.", "note": "This is one small glass. Its step scatters from glass to glass by 0.6 to 1.2 V, depending on the layer, so only the mean of many is a prediction. A state's shares are as the DFT code divides it among the atoms, and another division would give other shares.", "zero_of_the_shifts": "The blank only adds HfO₂ to HfO₂, which should shift nothing, yet its vacuum step lies 0.26 ± 0.05 V from that of the stack with no layer, for an unknown cause. So the zero of these shifts is unsure by about that much, and those from the blank were mostly more negative than the measured ones.", "threshold_shift_of_all_cells_V": {"mean": -0.715, "standard_error": 0.075, "cells": 126, "mean_from_the_stack_with_no_layer": -0.449}, "r2SCAN": {"vacuum_step_hafnia_less_silica_eV": -0.38, "slab_gap_eV": 4.135, "highest_filled_state_shares": {"O": 0.95, "Si": 0.0, "Hf": 0.05, "Li": 0.0, "Ga": 0.0}, "lowest_empty_state_shares": {"O": 0.55, "Si": 0.11, "Hf": 0.07, "Li": 0.1, "Ga": 0.18}, "threshold_shift_V": -0.896, "largest_force_left_eV_per_angstrom": 0.104, "dopants": {"Ga": {"effective_coordination_number": 3.85, "oxygen_bond_angstrom": 1.878, "share_of_its_oxygens_on_Si": 0.5, "share_of_its_oxygens_on_Hf": 0.62}, "Li": {"effective_coordination_number": 2.76, "oxygen_bond_angstrom": 1.934, "share_of_its_oxygens_on_Si": 0.47, "share_of_its_oxygens_on_Hf": 0.53}}, "Si_O_Si_bridges": 45, "oxygens_on_one_Si": 6, "O_O_bonds": 0}, "structure_from_the_learned_potentials": {"cell_angstrom": [10.5, 10.5, 28.0], "elements": "O O O O O O Si O Si Si Si O O O O O Si Si Si O O O O O O Si Si Si O O O Si O O O O Si O O O O Si O O O O Si Si O O Si Si O O Si O O O O O Si Si Si Si O O O Si O O O Si O O Hf O O Hf Hf Hf O O O Hf O O O O Hf O O O Hf O O Hf O O O O Hf O Hf O O Hf O O O O O O Hf Hf Hf O Hf Hf O O O Hf Hf O Hf O O O Hf O Hf O O O O O O O O Hf Hf O O Hf O Li Ga Li Li O Ga Li O O Li O O Li", "tags": "01000110010010111010110110011101111010000110111101110000110000011010101022221112112112212212212122211122122221112211111112221112121121212122221111111111111111", "positions_angstrom": [[2.609, 7.785, 8.432], [7.047, 4.847, 11.525], [5.663, 5.964, 8.649], [4.306, 8.141, 6.484], [8.296, 1.01, 6.32], [7.255, 7.477, 12.43], [8.197, 0.834, 11.044], [8.242, 5.737, 7.644], [5.286, 4.387, 8.583], [9.975, 4.309, 12.116], [10.488, 8.053, 6.598], [6.395, 3.799, 7.573], [3.402, 3.763, 12.3], [2.153, 3.563, 5.864], [5.435, 3.587, 9.987], [1.365, 9.91, 9.419], [2.414, 4.895, 11.686], [8.825, 5.439, 6.157], [1.291, 8.299, 9.211], [3.838, 4.085, 7.921], [4.657, 0.648, 10.535], [3.009, 6.386, 11.914], [0.274, 1.742, 6.153], [7.755, 2.342, 10.591], [5.315, 0.097, 13.002], [6.728, 1.001, 6.65], [0.624, 3.317, 6.398], [4.033, 0.075, 11.929], [7.815, 6.789, 9.93], [9.779, 0.525, 10.81], [6.477, 1.127, 8.278], [5.78, 0.198, 9.431], [1.008, 4.792, 12.541], [7.102, 10.293, 10.356], [6.089, 2.609, 12.444], [6.797, 8.0, 7.668], [0.878, 3.534, 9.548], [1.538, 8.068, 6.08], [9.853, 0.628, 8.348], [2.889, 5.972, 6.408], [6.051, 10.086, 6.226], [2.283, 7.871, 12.009], [1.258, 1.964, 9.74], [4.785, 4.361, 5.504], [2.929, 1.125, 12.54], [2.052, 4.511, 10.139], [3.146, 2.545, 13.358], [0.348, 0.638, 9.597], [9.567, 6.902, 5.86], [10.11, 3.788, 10.568], [5.872, 1.538, 13.63], [7.772, 6.331, 11.515], [9.976, 4.324, 5.828], [4.895, 9.647, 8.548], [7.15, 6.618, 8.461], [6.222, 2.207, 5.667], [1.468, 8.091, 13.381], [1.245, 7.769, 10.735], [7.487, 4.775, 5.394], [0.604, 3.731, 7.952], [3.409, 4.463, 6.387], [5.507, 8.925, 7.23], [6.265, 3.812, 5.953], [6.59, 3.373, 11.116], [3.387, 9.092, 11.813], [0.049, 7.833, 8.249], [9.344, 3.298, 13.251], [2.859, 7.511, 6.848], [9.266, 5.795, 12.115], [9.984, 9.557, 6.249], [8.07, 0.556, 12.634], [9.77, 0.587, 6.741], [8.788, 3.689, 20.592], [1.795, 8.94, 20.598], [7.038, 10.354, 21.077], [3.538, 1.294, 22.606], [10.476, 4.829, 18.887], [3.523, 0.814, 17.355], [1.752, 3.316, 18.512], [5.29, 2.441, 22.18], [1.777, 7.194, 16.881], [3.534, 2.27, 18.806], [3.544, 8.985, 22.557], [10.492, 0.827, 17.056], [0.201, 5.63, 15.101], [1.791, 6.218, 20.789], [7.041, 6.544, 22.601], [0.035, 7.575, 18.665], [7.04, 5.103, 21.075], [1.791, 3.69, 20.594], [8.68, 4.755, 16.878], [5.293, 3.687, 20.593], [3.539, 10.353, 21.08], [5.262, 10.078, 16.941], [8.79, 8.938, 20.595], [7.05, 6.123, 17.396], [0.041, 6.544, 22.603], [5.288, 0.966, 20.791], [7.04, 1.295, 22.601], [5.181, 2.067, 16.911], [10.486, 6.086, 17.222], [3.266, 5.676, 15.18], [8.789, 2.441, 22.176], [3.541, 3.736, 22.551], [3.548, 7.6, 18.622], [1.792, 7.689, 22.181], [1.79, 0.968, 20.79], [0.039, 1.296, 22.604], [3.542, 6.542, 22.602], [8.763, 2.063, 16.824], [7.048, 4.834, 18.957], [3.575, 4.826, 18.869], [0.04, 10.355, 21.079], [3.54, 5.103, 21.075], [8.797, 8.725, 18.446], [4.499, 2.239, 14.275], [5.271, 3.416, 18.508], [3.625, 6.071, 17.185], [5.363, 7.228, 16.912], [1.85, 9.961, 16.835], [1.985, 2.95, 14.365], [5.291, 7.69, 22.177], [1.79, 2.441, 22.179], [0.039, 8.986, 22.554], [5.298, 8.698, 18.438], [3.52, 10.09, 18.939], [7.028, 2.295, 18.658], [8.79, 0.965, 20.789], [1.773, 8.666, 18.405], [5.288, 8.938, 20.592], [7.023, 0.865, 17.192], [7.013, 10.124, 18.895], [5.291, 6.215, 20.786], [8.69, 10.058, 16.946], [7.038, 8.987, 22.551], [10.257, 0.752, 14.913], [7.04, 3.738, 22.553], [5.4, 4.73, 16.944], [0.037, 3.737, 22.55], [0.04, 5.105, 21.076], [8.791, 7.69, 22.18], [8.791, 6.217, 20.789], [0.047, 10.095, 18.823], [8.784, 3.409, 18.426], [8.744, 7.242, 16.928], [9.226, 4.411, 15.039], [1.767, 4.609, 15.1], [2.119, 7.261, 14.982], [10.487, 6.696, 13.461], [1.824, 1.926, 16.965], [8.894, 1.52, 14.015], [6.954, 9.23, 12.532], [7.04, 1.498, 14.772], [10.49, 2.274, 18.63], [0.903, 9.921, 14.195], [7.043, 7.581, 18.788], [1.715, 4.62, 17.002], [4.969, 3.5, 15.622]]}, "structure_after_r2SCAN": {"cell_angstrom": [10.5, 10.5, 28.0], "elements": "O O O O O O Si O Si Si Si O O O O O Si Si Si O O O O O O Si Si Si O O O Si O O O O Si O O O O Si O O O O Si Si O O Si Si O O Si O O O O O Si Si Si Si O O O Si O O O Si O O Hf O O Hf Hf Hf O O O Hf O O O O Hf O O O Hf O O Hf O O O O Hf O Hf O O Hf O O O O O O Hf Hf Hf O Hf Hf O O O Hf Hf O Hf O O O Hf O Hf O O O O O O O O Hf Hf O O Hf O Li Ga Li Li O Ga Li O O Li O O Li", "tags": "01000110010010111010110110011101111010000110111101110000110000011010101022221112112112212212212122211122122221112211111112221112121121212122221111111111111111", "positions_angstrom": [[2.609, 7.785, 8.432], [7.029, 4.849, 11.485], [5.663, 5.964, 8.649], [4.306, 8.141, 6.484], [8.296, 1.01, 6.32], [7.206, 7.462, 12.437], [8.155, 0.813, 11.033], [8.242, 5.737, 7.644], [5.286, 4.387, 8.583], [9.922, 4.346, 12.073], [10.488, 8.053, 6.598], [6.395, 3.799, 7.573], [3.344, 3.788, 12.212], [2.153, 3.563, 5.864], [5.415, 3.579, 9.971], [1.357, 9.921, 9.416], [2.371, 4.943, 11.631], [8.825, 5.439, 6.157], [1.284, 8.31, 9.2], [3.838, 4.085, 7.921], [4.619, 0.693, 10.472], [2.973, 6.426, 11.861], [0.274, 1.742, 6.153], [7.72, 2.324, 10.573], [5.19, 0.103, 12.923], [6.728, 1.001, 6.65], [0.624, 3.317, 6.398], [3.934, 0.096, 11.826], [7.797, 6.817, 9.924], [9.738, 0.51, 10.806], [6.477, 1.127, 8.278], [5.767, 0.207, 9.42], [0.965, 4.818, 12.484], [7.073, 10.273, 10.33], [6.025, 2.637, 12.414], [6.797, 8.0, 7.668], [0.847, 3.544, 9.546], [1.538, 8.068, 6.08], [9.853, 0.628, 8.348], [2.889, 5.972, 6.408], [6.051, 10.086, 6.226], [2.224, 7.899, 11.955], [1.223, 1.976, 9.757], [4.785, 4.361, 5.504], [2.813, 1.145, 12.384], [2.003, 4.56, 10.087], [2.995, 2.553, 13.222], [0.327, 0.64, 9.615], [9.567, 6.902, 5.86], [10.063, 3.811, 10.53], [5.712, 1.544, 13.55], [7.732, 6.339, 11.496], [9.976, 4.324, 5.828], [4.895, 9.647, 8.548], [7.15, 6.618, 8.461], [6.222, 2.207, 5.667], [1.397, 8.159, 13.3], [1.176, 7.75, 10.698], [7.487, 4.775, 5.394], [0.604, 3.731, 7.952], [3.409, 4.463, 6.387], [5.507, 8.925, 7.23], [6.265, 3.812, 5.953], [6.571, 3.371, 11.094], [3.327, 9.104, 11.691], [0.049, 7.833, 8.249], [9.233, 3.343, 13.171], [2.859, 7.511, 6.848], [9.235, 5.836, 12.045], [9.984, 9.557, 6.249], [7.978, 0.547, 12.611], [9.77, 0.587, 6.741], [8.528, 3.801, 20.318], [1.535, 9.052, 20.325], [6.778, 10.466, 20.804], [3.278, 1.406, 22.332], [10.219, 4.95, 18.617], [3.297, 0.937, 17.1], [1.512, 3.417, 18.265], [5.03, 2.553, 21.906], [1.539, 7.29, 16.614], [3.306, 2.376, 18.553], [3.283, 9.097, 22.284], [10.257, 0.949, 16.865], [-0.046, 5.694, 14.863], [1.531, 6.33, 20.516], [6.781, 6.656, 22.328], [-0.21, 7.684, 18.384], [6.78, 5.215, 20.802], [1.53, 3.802, 20.321], [8.42, 4.874, 16.611], [5.033, 3.799, 20.32], [3.279, 10.465, 20.807], [5.023, 10.192, 16.668], [8.53, 9.05, 20.322], [6.797, 6.242, 17.115], [-0.219, 6.656, 22.33], [5.028, 1.078, 20.518], [6.78, 1.407, 22.328], [4.954, 2.187, 16.674], [10.235, 6.19, 16.957], [3.034, 5.726, 14.93], [8.529, 2.553, 21.903], [3.281, 3.848, 22.278], [3.297, 7.695, 18.363], [1.532, 7.801, 21.908], [1.53, 1.08, 20.517], [-0.221, 1.408, 22.33], [3.282, 6.654, 22.328], [8.564, 2.196, 16.542], [6.793, 4.953, 18.682], [3.318, 4.926, 18.603], [-0.22, 10.467, 20.806], [3.28, 5.215, 20.802], [8.543, 8.818, 18.179], [4.327, 2.229, 14.149], [5.04, 3.528, 18.25], [3.383, 6.161, 16.941], [5.099, 7.346, 16.644], [1.642, 10.032, 16.501], [1.82, 2.967, 14.197], [5.031, 7.802, 21.904], [1.53, 2.553, 21.906], [-0.221, 9.098, 22.281], [5.047, 8.808, 18.164], [3.259, 10.192, 18.656], [6.807, 2.41, 18.392], [8.53, 1.077, 20.516], [1.534, 8.766, 18.126], [5.028, 9.05, 20.319], [6.786, 0.974, 16.948], [6.744, 10.221, 18.634], [5.031, 6.327, 20.513], [8.438, 10.178, 16.714], [6.777, 9.099, 22.278], [10.139, 0.786, 14.778], [6.78, 3.85, 22.28], [5.154, 4.844, 16.681], [-0.223, 3.849, 22.277], [-0.22, 5.217, 20.803], [8.531, 7.802, 21.907], [8.531, 6.329, 20.516], [-0.17, 10.192, 18.558], [8.543, 3.536, 18.164], [8.497, 7.363, 16.648], [8.982, 4.501, 14.837], [1.525, 4.673, 14.842], [2.03, 7.319, 14.796], [10.284, 6.891, 13.367], [1.577, 2.008, 16.761], [8.753, 1.57, 13.973], [6.886, 9.215, 12.621], [6.868, 1.486, 14.685], [10.233, 2.396, 18.412], [0.921, 9.904, 14.484], [6.79, 7.686, 18.509], [1.464, 4.705, 16.744], [4.758, 3.61, 15.391]]}, "run_times": ["melt and quench of 2 cells with the learned potential PET-MAD, 64 runs (158 atoms): 2,067 to 6,569 s each on 4 vCPUs (AMD EPYC, Intel Xeon).", "r²SCAN relaxation, 126 runs (158 atoms): 96 to 869 s each on 16 vCPUs (AMD EPYC, Intel Xeon).", "HSE06 single point, 4 runs (158 atoms): 362 to 880 s each on 16 vCPUs (AMD EPYC, Intel Xeon)."]}